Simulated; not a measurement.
{"formula": "Pr3RuO7", "space_group": "Amm2", "property": "effective masses", "method": {"name": "r²SCAN without spin–orbit coupling or phonons, as the bare bands' conductivity masses, averaged over each edge's carriers at 300 K", "program": "Our DFT code and BoltzTraP2 26.3.1", "known_error": "We have no test on magnets or on bands as narrow as its holes', whose masses depend strongly on the functional, and whose real carriers often hop as small polarons."}, "notes": ["A carrier's mass is the harmonic mean over directions.", "The distance to the next band is the least at one k-point, among the states within 0.1 eV of the edge.", "The masses are averaged over magnetic domains.", "Real 4f levels, which are left out, can lie within the gap, and then take the place of a band edge.", "The moments are held in their order, which a real crystal may have lost at 300 K. Another order, even of nearly the same energy, can halve or double a heavy mass.", "Values are capped at 50 mₑ. A heavier mass is only rough, and the interpolation's noise can make it far too light.", "The remaining notes are on the crystal's structure and ground state.", "Pr is calculated as trivalent, with its 4f electrons held in the core, so their moment and levels are left out. Its PAW file is pslibrary's, regenerated with an added f projector that was set by agreement with VASP.", "Pr's filled 4f level can really lie above the anions' bands, and narrow the gap greatly.", "r²SCAN can choose the wrong magnetic order, or give one to a crystal that really has none."], "caution": "Some of these results are doubtful; see the notes after them.", "structure": {"cell": {"a": 7.563, "b": 11.047, "c": 7.537}, "sites": [["Pr", "4c", 0.2476, 0, 0], ["Pr", "4d", 0, 0.2177, 0.3402], ["Pr", "4e", 0.5, 0.2241, 0.7189], ["Ru", "4c", 0.2515, 0, 0.533], ["O", "2a", 0, 0, 0.4578], ["O", "2b", 0.5, 0, 0.6184], ["O", "4d", 0, 0.1329, 0.058], ["O", "4e", 0.5, 0.1306, 0], ["O", "8f", 0.2107, 0.124, 0.7196], ["O", "8f", 0.2938, 0.1259, 0.3618]], "relaxed_in": "r²SCAN", "starting_structure": "a measured one from the Crystallography Open Database"}, "values": {"electron_mass_mₑ": 2.1, "electron_masses_by_direction_mₑ": {"along a": 0.92, "along b": 4.6, "along c": 9.0}, "electron_density_of_states_mass_mₑ": 3.1, "effective_density_of_conduction_states_at_300_K_per_cm3": 1.4e+20, "distance_to_the_next_conduction_band_of_its_spin_eV": 0.0, "hole_mass_mₑ": 13, "hole_masses_by_direction_mₑ": {"along b": 8.0, "along c": 12, "along a": "over 50"}, "hole_density_of_states_mass_mₑ": 9.6, "effective_density_of_valence_states_at_300_K_per_cm3": 7.5e+20, "distance_to_the_next_valence_band_of_its_spin_eV": 0.01}, "ground_state": {"method": "r²SCAN", "program": "our DFT code", "energy_above_hull_meV_per_atom": 0, "magnetic_order_without_4f_moments": "antiferromagnetic"}, "notes_on_the_results": {"notes": ["Holes: 8.02 mₑ along b, 11.7 along c and 66 along a, with a harmonic mean of 13.3. Their density-of-states mass, with all bands and valleys, is 9.61 mₑ. At the edge's own wavevector, the next band of its spin lies 0.11 eV lower. Among the states within 0.1 eV of the edge, that vertical distance falls to about 0.01 eV.", "The gap of these bands, 1.25 eV, is well under HSE06's, 2.51, so their edges may be other states than the real ones, or have other shapes.", "The magnetic cell is twice as large as the crystal's primitive cell. That folds the bands, so the next band can be the same one, brought from another wavevector.", "The remaining notes are on the crystal's structure and ground state.", "The crystal's relaxation began in space group Cmcm with 22 atoms in the primitive cell, and didn't keep that symmetry.", "The pattern of the opposed spins is in doubt, since the order that was lowest in rougher runs seems to lack a change of structure by which the ground state gained.", "Without a U, the gap in r²SCAN of a compound with moments on an open d shell can be several times too narrow.", "The ground state leaves out spin–orbit coupling, which is strong on Ru, and can change or remove the moments, and with them the order and any gap."]}, "run_times": {"this_property": ["Our DFT code, r²SCAN single point with band energies, 7 runs (44 atoms, 96 k-points, spin-polarised): from 2.9 min (bands at 30 k-points) to 14 min (bands at 255 k-points) on 16 vCPUs, summing to 51 min.", "BoltzTraP2, band interpolation and Boltzmann transport (44 atoms, 24 bands, 457 irreducible k-points): 7 s on 4 vCPUs (Intel Xeon).", "Together these used 14 vCPU-hours."]}}